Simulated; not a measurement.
{"formula": "Y6PdZn5", "space_group": "Immm", "property": "surface energy and work function", "of": {"face": "(0 0 1)", "terminations": ["Y2PdZn, with Y2Zn2 at 2.53 Å beneath it as cut", "Y2Zn2, with Y2Zn2 at 2.49 Å beneath it as cut"]}, "method": {"name": "r²SCAN on a slab", "program": "dft", "known_error": "In our r²SCAN tests, work functions were 0.2 eV too low on average and up to 0.7 (37 faces of 16 crystals), and five elements' mean surface energies within 21% of measurement; compounds' are untested."}, "notes": ["The surface stress is rough: in our test on one face of a metal, it went from 0.8 to 1.9 N/m with the mesh and the thickness.", "The cut breaks 16.8 Y–Zn (3.06 to 3.13 Å), 11.2 Y–Y (3.53 Å) and 5.6 Y–Pd (3.04 Å) bonds per nm², for the two new faces together.", "The slab's two sides differ, so its energy and stress are their means, and any pair of numbers is in the order of the terminations.", "The slab is bare and stoichiometric. A learned potential (PET-OMat) chose its cut and starting positions, from which r²SCAN relaxed it, with its middle held. A reconstruction may have been missed, and no other thickness was tried."], "values": {"mean_surface_energy_J_per_m2": 1.15, "work_function_eV": [3.49, 3.59], "mean_tensile_surface_stress_averaged_over_directions_N_per_m": 1.0, "outer_atoms_move_out_from_slab_middle_A": [{"Pd": -0.34, "Y": 0.02, "Zn": -0.06}, {"Zn": -0.07, "Y": -0.04}]}, "structure": {"cell": {"a": 5.023, "b": 7.09, "c": 15.081}, "sites": [["Y", "4g", 0, 0.2461, 0], ["Y", "8l", 0, 0.2522, 0.3352], ["Pd", "2b", 0, 0.5, 0.5], ["Zn", "2c", 0.5, 0.5, 0], ["Zn", "4i", 0, 0, 0.1725], ["Zn", "4j", 0.5, 0, 0.3319]], "relaxed_in": "r²SCAN", "starting_structure": "a calculated one from the Alexandria database", "slab": {"atoms": 24, "thickness_A": 15.1, "surface_cell": {"a": 5.02, "b": 7.09, "gamma": 90.0}}}, "ground_state": {"method": "r²SCAN", "program": "dft", "energy_above_hull_meV_per_atom": 2, "magnetic_order": "none"}, "notes_on_the_results": {"notes": ["Another cut of this face gives 1.19 J/m²."]}, "run_times": {"this_property": ["The learned potential PET-OMat, first guess at the structure, which DFT may not use (12 atoms): 6 s on 4 vCPUs (AMD EPYC).", "The learned potential PET-OMat, screening and relaxations of candidate slabs, 3 runs (at most 112 atoms): from 24 s (1 face) to 5.1 min (15 faces) on 16 vCPUs (AMD EPYC), summing to 6.6 min.", "r²SCAN relaxation in a fixed cell, 5 runs (cell with vacuum): from 33 s (24 atoms, 48 k-points, 5 steps) to 80 s (48 atoms, 24 k-points, 5 steps) on 16 vCPUs, summing to 4.9 min.", "r²SCAN single point, 9 runs: from 23 s (24 atoms, 88 k-points, cell with vacuum) to 94 s (24 atoms, 121 k-points, cell with vacuum) on 16 vCPUs, summing to 8.4 min.", "Together these used 5.3 vCPU-hours.", "These runs were for 5 cuts of its faces together."]}}